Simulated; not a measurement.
{"formula": "Hf2TiPd", "space_group": "P4/mmm", "property": "magnetic moments under pressure", "method": {"name": "r²SCAN, from cells of slightly less and more volume with the shape and atoms relaxed, at 0 K", "program": "dft", "known_error": "In our tests of r²SCAN on three strongly magnetic metals, the net moment's fall with pressure was within 12% of the measured one in two of them, but three times too small in YFe₂, and in 29 crystals whose d ln m/d ln V was 1 or more, another meta-GGA found no magnetic order in half, and typically differed by a factor of two in the rest."}, "notes": ["The values leave out spin–orbit coupling.", "The remaining notes are on the crystal's structure and ground state.", "r²SCAN can give a metal moments that are too large, or that the real one lacks, and can choose the wrong order."], "values": {"log_moment_slope_with_log_volume": 2.1, "hydrostatic_bulk_modulus_GPa": 125}, "structure": {"cell": {"a": 3.356, "c": 6.698}, "sites": [["Hf", "2g", 0, 0, 0.2552], ["Ti", "1c", 0.5, 0.5, 0], ["Pd", "1d", 0.5, 0.5, 0.5]], "relaxed_in": "r²SCAN", "starting_structure": "a calculated one from the Alexandria database"}, "ground_state": {"method": "r²SCAN", "program": "dft", "energy_above_hull_meV_per_atom": 41, "magnetic_order": "antiferromagnetic"}, "notes_on_the_results": {"notes": ["With 2% less and more volume (steps of 0.02 in ln V), and the shape and atoms relaxed, in the same magnetic order, the pressure changes by +2.58 and −2.40 GPa, which is a bulk modulus of 125 GPa. Each 1% of volume changes a by 0.39% and c by 0.21%.", "The integral of the spin density's size, which is 0.51 μB per atom, changes by −4.33% when squeezed and by +4.05% when stretched, so d ln m/d ln V is 2.10."]}, "run_times": {"this_property": ["r²SCAN relaxation in a fixed cell, 7 runs (8 atoms, 576 k-points, spin-polarised): from 12 s (1 step) to 64 s (2 steps) on 16 vCPUs, summing to 3.6 min."]}}